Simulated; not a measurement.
{"formula": "TlBa2CuHgO5", "space_group": "I4mm", "property": "magnetic ground state among collinear orders", "method": {"name": "r²SCAN", "program": "dft", "known_error": "On oxides and halides that come out as metals without a U in our tests, it told rightly whether a magnet has a net moment or is an antiferromagnet in 25 of 44, and gave moments to 32 of 38 that have no magnetic order. Its competing phases and elements may have used one too. Put on one zero, their energies agreed within 0.13 meV per atom in nine of ten, but about one magnetic run in fifty ended in another state."}, "notes": ["The moments are spins alone, and a site's is that within a sphere whose radius is about 0.4 of its atom's shortest bond.", "A label such as O3 counts that element's sites, in the structure's order.", "The values with spin–orbit coupling rest on a further run, with no atom moved and the spins started along c. All the others leave it out.", "r²SCAN binds monovalent Cu in oxides too weakly against divalent Cu and the metal, by about 0.1 eV for each Cu atom in our test against measurement. So it makes Cu₂O unstable against CuO and Cu, though the real one is stable.", "Without a U, r²SCAN can turn an insulating oxide or halide with moments into a metal.", "r²SCAN can give a metal moments that are too large, or that the real one lacks, and can choose the wrong order."], "caution": "Some of these results are doubtful; see the notes after them.", "structure": {"cell": {"a": 3.933, "c": 22.804}, "sites": [["Tl", "2a", 0, 0, 0], ["Ba", "2a", 0, 0, 0.2192], ["Ba", "2a", 0, 0, 0.3855], ["Cu", "2a", 0, 0, 0.8101], ["Hg", "2a", 0, 0, 0.5937], ["O", "2a", 0, 0, 0.506], ["O", "2a", 0, 0, 0.6801], ["O", "2a", 0, 0, 0.9012], ["O", "4b", 0, 0.5, 0.3004]], "relaxed_in": "r²SCAN", "starting_structure": "a calculated one from the Materials Project"}, "values": {"magnetic_order": "antiferromagnetic", "kind_of_order_is_decided_in_this_method": true, "net_moment_μB_per_formula_unit": 0.0, "site_moments_μB": {"Cu": [0.6, -0.6], "O3": [0.23, -0.23]}, "with_spin_orbit": {"sizes_of_spin_moments_μB": {"Cu": 0.59, "O": {"from": 0.0, "to": 0.22}}}, "without_it_on_the_same_k_points": {"sizes_of_spin_moments_μB": {"Cu": 0.61, "O": {"from": 0.0, "to": 0.23}}}, "list_of_orders": [{"order": "the ground state's order (spins opposed in all of the Cu–Cu pairs at 3.87 Å and half at 11.98 Å)", "energy_meV_per_magnetic_atom": -2.2}, {"order": "spins opposed in none of the Cu–Cu pairs at 3.87 Å and all at 11.98 Å (0.4 μB on Cu)", "energy_meV_per_magnetic_atom": -1.0}, {"order": "parallel spins (0.2 μB on Cu)", "energy_meV_per_magnetic_atom": 0}, {"order": "spins opposed in 3/4 of the Cu–Cu pairs at 3.87 Å and half at 11.98 Å (0.3 μB on Cu)", "energy_meV_per_magnetic_atom": 5.0}]}, "ground_state": {"method": "r²SCAN", "program": "dft", "energy_above_hull_meV_per_atom": 62}, "notes_on_the_results": {"notes": ["By their coarse meshes of k-points, the list's energies can be several meV off.", "Spins are opposed in all of the Cu–Cu pairs at 3.93 Å and in none at 5.56 Å. The spins form alternating (110) layers, 2.8 Å apart. The pairs that O bridges at over 140° are Cu–O–Cu at 3.93 Å (167°), all opposed.", "This is the lowest state found from ten collinear starts. The list's distances and energies, per Cu, are from rougher runs with fewer k-points, on the structure relaxed from parallel spins. With the two compared states relaxed and with the full k-points, this state lies 21 meV per Cu below parallel spins. The list leaves out further states, from +21 up.", "This order ends lower than in the list, after a relaxation that strains the crystal by up to 2.3% and shifts atoms by up to 0.12 Å.", "Parallel spins weren't found with it split alike, so the difference between the two isn't a coupling of spins alone."]}}